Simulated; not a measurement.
{"subject": "Diffusion of one Y adatom on Mo(211)", "series": ["Adatoms on Mo(211), in which the adatom changes", "Y adatoms on metals' bcc (211) faces, in which the substrate's metal changes"], "substrate": "The cell has Mo₈₄ and one adatom, in 10.89 × 13.34 Å at 90°, and is 23.2 Å high. It was cut from the bcc crystal (a = 3.143 Å in r²SCAN+rVV10), with close-packed rows along x, and its lowest 36 atoms are held. The clean slab was relaxed in each semilocal method, also from one random shake, which found nothing lower by over 0.02 eV. No other reconstruction was tried, whatever the real face does.", "method": {"r²SCAN+rVV10": "Plane-wave PAW in the DFT code, with a cutoff of 450 eV (the middle of a smooth one), 3 × 3 k-points centred on Γ, Gaussian smearing of 0.15 eV extrapolated to zero, and a dipole correction. Spin is collinear, with a free moment. Each site and saddle is converged to 0.03 eV/Å on DFT's own forces, and each saddle's DFT curvature along its path is negative or nearly zero, unless a doubt says otherwise. Forces had an SCF tolerance of 1e-6 eV an atom, which is looser than the default. Each energy had the default, and the program's search for lower electronic states. In a magnetic slab that search keeps the order of the slab's moments.", "PBEsol": "Converged in the same way at its own lattice constant (-0.4%), with a cutoff of 420 eV. Its points began at r²SCAN+rVV10's, and it had no search of its own for other sites or paths.", "RPBE": "Converged in the same way at its own lattice constant (+1.0%), with a cutoff of 420 eV. Its points began at r²SCAN+rVV10's, and it had no search of its own for other sites or paths.", "search": "The learned potential PET-MAD-S v1.6.0, corrected to this case's 23 r²SCAN+rVV10 points, proposed the structures. From 9 unlike places it found 1 site and traced 3 paths between sites, and 1 exchange with one surface atom, of which DFT followed the lowest if it came within about 0.6 eV of the hops. Every energy here is DFT's, but which sites a saddle joins, and the stability of each point in other directions, rest on that corrected potential.", "left_out": "The energies have no zero-point or thermal part, and no spin–orbit coupling. The cell is neutral, and the surface has no defects but those named."}, "known_errors": ["Against 87 measured barriers on flat faces, mostly of metals, r²SCAN+rVV10's median error is 26% (0.08 eV), more often too high than too low, which misses our mark of 20%. Between cases that share an adatom or a substrate and differ by over 0.1 eV, it has the right order in 169 of 186 pairs, with a mean error of 47% of the mean difference. The measurements have errors too, and those of different laboratories sometimes differ severalfold. On the 67 that all three have, the median errors are 25% in r²SCAN+rVV10, 26% in PBEsol and 19% in RPBE.", "Against 26 measured adsorption energies of metal atoms, nearly all on metals, r²SCAN+rVV10's median error is 26% (0.53 eV; always guessing the measured median gives 15%), and it binds too strongly in 21. That misses our mark of 10%.", "A harder search from other starts, begun on another potential, was made for 24 random cases of this sort. It changed none of 31 barriers by over 0.03 eV, and 2 more had a value in only one of the searches. Rearranged structures are only met by chance, and it met one over 0.1 eV below the usual search's lowest in 1 of those cases. In one its lowest site was 1.6 eV (20%) higher.", "In 15 random cases on flat metals, two more layers with a finer k-mesh and more vacuum changed barriers by a mean of 0.01 eV (2% of their mean size) and at most 0.03 eV, and adsorption energies by a mean of 0.04 eV (1% or less of their mean size) and at most 0.14 eV. In 1 case the larger cell gave no barrier. In one more the two cells' lowest sites were unlike structures, 2.8 eV apart.", "In 11 random cases on flat metals, a wider cell changed barriers by a mean of 0.01 eV (3% of their mean size) and at most 0.07 eV, and adsorption energies by a mean of 0.04 eV (1% of their mean size) and at most 0.11 eV. In one more the two cells' lowest sites were unlike structures, 1.1 eV apart."], "meanings": "An adsorption energy is from the clean slab and the free atom, and is negative where the atom binds. A barrier for hopping is the highest saddle on the lowest route that was found from the adatom's lowest site to a copy of it, less that site's energy. A structure counts as rearranged, and not as a site, if an atom of the slab has left its place, or if the adatom lies over 2 Å below where it would touch the slab from above (by covalent radii). In an exchange the adatom takes a surface atom's place, and that atom becomes the adatom. Its barrier also counts from the lowest site.", "doubts": ["Some of these results are doubtful; see the notes after them."], "energies_eV": {"barrier for hopping, in the easiest direction": {"r²SCAN+rVV10": 0.256, "PBEsol": 0.261, "RPBE": 0.241}, "barrier for hopping, in any other direction": {"r²SCAN+rVV10": 1.971, "PBEsol": 1.998, "RPBE": 1.825}, "barrier for exchange with a surface atom": {"r²SCAN+rVV10": 1.848, "PBEsol": 1.765, "RPBE": 1.607}, "adsorption energy": {"r²SCAN+rVV10": -5.533, "PBEsol": -5.807, "RPBE": -4.774}, "energy after an exchange, from the adatom's lowest site": {"r²SCAN+rVV10": 1.075}}, "agreement_between_methods": ["The barrier for hopping spans 0.020 eV among these 3 methods, or 8% of their mean size.", "The adsorption energy spans 1.033 eV among these 3 methods, or 19% of their mean size.", "Of the easiest hop and exchange, the easiest hop is lower in r²SCAN+rVV10, PBEsol and RPBE.", "They agree on the sign of each energy that more than one of them gives."], "rates_per_second": {"about": "At 25, 100, 250 and 400 °C, for crossing one copy of that saddle from the site that its barrier counts from, by transition-state theory with no tunnelling or recrossing. Every method takes r²SCAN+rVV10's prefactors, which treat the adatom alone, on a held slab, as a quantum harmonic oscillator. The prefactors haven't been checked against measurements, and an error of 0.1 eV in a barrier changes a rate 49-fold at 25 °C and 5.6-fold at 400 °C.", "hopping, in the easiest direction": {"prefactor": "1.8e12, 1.8e12, 1.8e12, 1.8e12 (from vibrations of 1.8, 3.1 and 4.4 THz at the site, and 3.2 and 4.3 THz across the saddle)", "r²SCAN+rVV10": "8.7e7, 6.4e8, 6.3e9, 2.2e10", "PBEsol": "7.1e7, 5.5e8, 5.6e9, 2.0e10", "RPBE": "1.6e8, 1.0e9, 8.8e9, 2.9e10", "fastest_over_slowest": "2.2, 1.9, 1.6, 1.4"}, "hopping, in any other direction": {"prefactor": "4.2e12, 4.2e12, 4.2e12, 4.2e12 (from vibrations of 1.8, 3.1 and 4.4 THz at the site, and 1.4 and 4.4 THz across the saddle)", "r²SCAN+rVV10": "2.0e-21, 1.0e-14, 4.3e-7, 7.3e-3", "PBEsol": "7.1e-22, 4.3e-15, 2.4e-7, 4.6e-3", "RPBE": "6.0e-19, 9.4e-13, 1.1e-5, 9.0e-2", "fastest_over_slowest": "8.4e2, 2.2e2, 46, 20"}, "exchange with a surface atom": {"prefactor": "1.8e12, 1.8e12, 1.8e12, 1.8e12 (assumed to be that for hopping in the easiest direction, so these rates may be tenfold off or more)", "r²SCAN+rVV10": "1.1e-19, 2.0e-13, 2.9e-6, 2.7e-2", "PBEsol": "2.7e-18, 2.7e-12, 1.8e-5, 1.1e-1", "RPBE": "1.3e-15, 3.6e-10, 6.1e-4, 1.7e0", "fastest_over_slowest": "1.2e4, 1.8e3, 2.1e2, 64"}}, "routes_in_r²SCAN+rVV10": {"barrier for hopping, in the easiest direction": "The route runs along the close-packed rows. On the corrected potential the route has 1 move, of 2.7 Å, and advances by (2.7, 0.0) Å.", "barrier for hopping, in any other direction": "The route runs across the close-packed rows. On the corrected potential the route has 1 move, of 4.5 Å, and advances by (0.0, -4.5) Å.", "barrier for exchange with a surface atom": "On the corrected potential the Mo atom that is pushed out ends 4.8 Å from where the adatom was, across the close-packed rows."}, "sites_and_saddles_in_r²SCAN+rVV10": {"lowest site": {"nearest_neighbours_A": "2 Mo at 2.90, 1 Mo at 2.99, 1 Mo at 3.18, 2 Mo at 3.41", "height_over_the_clean_slab's_outermost_atom_A": 1.66, "most_displaced_atom_of_the_slab": "Mo, by 0.06 Å", "adatom's_Bader_charge_e": 1.25, "adatom's_Hirshfeld_moment_muB": 0.05, "cell's_moment_muB": 0.51, "change_in_the_work_function_eV": -0.49, "atoms_around_the_adatom_A": "Y 0.00 0.00 0.00; Mo -0.70 2.28 -1.65; Mo -0.70 -2.28 -1.65; Mo 1.11 0.00 -2.77; Mo -1.64 0.00 -2.73; Mo 2.00 2.21 -1.65; Mo 2.00 -2.21 -1.65"}, "saddle of the hop in the easiest direction": {"energy_over_the_lowest_site_eV": 0.256, "nearest_neighbours_A": "1 Mo at 2.87, 2 Mo at 2.95, 1 Mo at 3.35, 1 Mo at 3.36", "height_over_the_clean_slab's_outermost_atom_A": 1.67, "most_displaced_atom_of_the_slab": "Mo, by 0.11 Å", "adatom's_Bader_charge_e": 1.28, "adatom's_Hirshfeld_moment_muB": 0.04, "cell's_moment_muB": 0.47, "change_in_the_work_function_eV": -0.49, "adatom's_rough_share_of_the_motion_along_the_path": 0.97, "atoms_around_the_adatom_A": "Y 0.00 0.00 0.00; Mo -0.14 0.00 -2.87; Mo 0.75 -2.31 -1.67; Mo 0.76 2.31 -1.67; Mo -1.90 -2.23 -1.64; Mo -1.90 2.23 -1.64; Mo 2.55 0.00 -2.71; Mo -2.85 0.00 -2.72"}, "saddle of the hop in another direction": {"energy_over_the_lowest_site_eV": 1.971, "nearest_neighbours_A": "1 Mo at 2.71, 1 Mo at 2.87", "height_over_the_clean_slab's_outermost_atom_A": 2.34, "most_displaced_atom_of_the_slab": "Mo, by 0.09 Å", "adatom's_Bader_charge_e": 0.98, "adatom's_Hirshfeld_moment_muB": 0.42, "cell's_moment_muB": 1.49, "change_in_the_work_function_eV": -0.69, "adatom's_rough_share_of_the_motion_along_the_path": 0.96, "atoms_around_the_adatom_A": "Y 0.00 0.00 0.00; Mo -1.26 0.00 -2.40; Mo 1.60 0.00 -2.38; Mo 0.58 -2.22 -3.41; Mo 0.58 2.22 -3.41; Mo -3.92 0.00 -2.29"}, "saddle of the exchange": {"energy_over_the_lowest_site_eV": 1.848, "nearest_neighbours_A": "1 Mo at 2.91, 1 Mo at 2.97, 1 Mo at 3.00, 1 Mo at 3.22, 1 Mo at 3.24, 1 Mo at 3.41", "height_over_the_clean_slab's_outermost_atom_A": 1.35, "most_displaced_atom_of_the_slab": "Mo, by 1.53 Å, with its neighbours 1 Mo at 2.35, 1 Mo at 2.53, 1 Y at 2.97 Å", "adatom's_Bader_charge_e": 1.3, "adatom's_Hirshfeld_moment_muB": 0.03, "cell's_moment_muB": 0.54, "change_in_the_work_function_eV": -0.41, "adatom's_rough_share_of_the_motion_along_the_path": 0.28, "atoms_around_the_adatom_A": "Y 0.00 0.00 0.00; Mo -1.22 0.79 -2.52; Mo -0.04 -2.88 -0.71; Mo 1.56 0.70 -2.47; Mo 2.52 -1.48 -1.36; Mo -0.20 2.94 -1.34; Mo -2.70 -1.54 -1.39; Mo 0.57 -1.51 -3.62; Mo 2.45 2.90 -1.33"}, "end of the exchange": {"energy_over_the_lowest_site_eV": 1.075, "nearest_neighbours_A": "1 Mo at 2.92, 1 Mo at 2.94, 1 Mo at 2.98, 1 Mo at 3.04, 1 Mo at 3.07, 1 Mo at 3.15, 1 Mo at 3.23, 1 Mo at 3.46, 1 Mo at 3.48", "height_over_the_clean_slab's_outermost_atom_A": 0.65, "most_displaced_atom_of_the_slab": "Mo, by 3.09 Å, with its neighbours 1 Mo at 2.37, 1 Mo at 2.53, 1 Mo at 2.64, 1 Y at 3.04 Å", "place": "in the place of the atom that it pushed out", "adatom's_Bader_charge_e": 1.3, "adatom's_Hirshfeld_moment_muB": 0.01, "cell's_moment_muB": 0.47, "change_in_the_work_function_eV": -0.25, "atoms_around_the_adatom_A": "Y 0.00 0.00 0.00; Mo 2.85 -0.17 -0.63; Mo -2.86 -0.12 -0.64; Mo -0.99 2.17 -1.79; Mo 1.33 -2.69 0.48; Mo -0.96 -2.40 -1.67; Mo 0.84 -0.12 -3.03; Mo 1.80 2.05 -1.73; Mo 1.78 -2.35 -1.82; Mo -1.85 -0.14 -2.94"}}, "clean_surface": {"work_function_eV": {"r²SCAN+rVV10": 4.17, "PBEsol": 4.17, "RPBE": 3.91}, "top_layer's_d_band_centre_from_the_Fermi_level_eV": {"r²SCAN+rVV10": {"Mo": -0.21}}, "largest_Hirshfeld_moment_of_an_atom_muB": {"r²SCAN+rVV10": 0.22, "PBEsol": 0.0, "RPBE": 0.0}}, "free_atom": {"moment_muB": {"r²SCAN+rVV10": 1.0, "PBEsol": 1.0, "RPBE": 1.0}}, "notes_on_the_results": {"doubts": ["For the lowest site, saddle of the hop in another direction, saddle of the exchange and end of the exchange, the program warned in r²SCAN+rVV10 that it couldn't confirm the electronic state as the lowest.", "The clean slab is magnetic in r²SCAN+rVV10 (up to 0.22 μB on an atom), but not in PBEsol and RPBE. That magnetism may be an error of the functional, which its values then carry."]}, "run_times": ["r²SCAN+rVV10 relaxation of a bulk metal in the DFT code (1 atoms): 9 s on 8 vCPUs (AMD EPYC).", "r²SCAN+rVV10 relaxation of a clean slab (84 atoms): 2,131 s on 16 vCPUs (AMD EPYC).", "search for sites and paths on the learned potential PET-MAD-S v1.6.0 (85 atoms): 173 s on 8 vCPUs (AMD EPYC).", "r²SCAN+rVV10 single points that steer the search in the DFT code, 5 runs (85 atoms): 20 to 82 s each on one H100.", "search for sites and paths on the learned potential PET-MAD-S v1.6.0, corrected to the DFT points so far, 3 runs (85 atoms): 241 to 306 s each on 8 vCPUs (AMD EPYC).", "r²SCAN+rVV10 points that settle a minimum, and its search for lower states, in the DFT code, 2 runs (85 atoms): 247 to 278 s each on one H100.", "r²SCAN+rVV10 points that settle a saddle, and its search for lower states, in the DFT code, 3 runs (85 atoms): 181 to 335 s each on one H100.", "r²SCAN+rVV10 single point of a clean slab, with the search for lower states, in the DFT code (84 atoms): 2,612 s on 16 vCPUs (AMD EPYC).", "r²SCAN+rVV10 states of a free atom in the DFT code (1 atoms): 132 s on 8 vCPUs (Intel Xeon).", "r²SCAN+rVV10 single points for the adatom's vibrations in the DFT code, 3 runs (85 atoms): 63 to 89 s each on one H100.", "PBEsol relaxation of a bulk metal in the DFT code (1 atoms): 7 s on 8 vCPUs (AMD EPYC).", "PBEsol relaxation of a clean slab, 2 runs (84 atoms): 53 to 301 s each on 16 vCPUs (AMD EPYC).", "PBEsol single point of a clean slab, with the search for lower states, in the DFT code (84 atoms): 290 s on 16 vCPUs (AMD EPYC).", "PBEsol states of a free atom in the DFT code (1 atoms): 35 s on 8 vCPUs (Intel Xeon).", "PBEsol points that settle a minimum, and its search for lower states, in the DFT code (85 atoms): 42 s on one H100.", "PBEsol points that settle a saddle, and its search for lower states, in the DFT code, 3 runs (85 atoms): 63 to 91 s each on one H100.", "RPBE relaxation of a bulk metal in the DFT code (1 atoms): 7 s on 8 vCPUs (AMD EPYC).", "RPBE relaxation of a clean slab, 2 runs (84 atoms): 43 to 375 s each on 16 vCPUs (AMD EPYC).", "RPBE single point of a clean slab, with the search for lower states, in the DFT code (84 atoms): 322 s on 16 vCPUs (AMD EPYC).", "RPBE states of a free atom in the DFT code (1 atoms): 20 s on 8 vCPUs (AMD EPYC).", "RPBE points that settle a minimum, and its search for lower states, in the DFT code (85 atoms): 43 s on one H100.", "RPBE points that settle a saddle, and its search for lower states, in the DFT code, 3 runs (85 atoms): 50 to 133 s each on one H100."]}